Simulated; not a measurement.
{"formula": "SrLaCuRuO6", "space_group": "Pc", "property": "band gap and magnetic moments under pressure", "method": {"name": "r²SCAN, from cells of slightly less and more volume with the shape and atoms relaxed, at 0 K", "program": "dft", "known_error": "In our tests of r²SCAN on nine mostly stiff crystals without moments, the gap's dE/d ln V was on average 1.0 eV from the measured one and its dE/dP 7 meV per GPa, though a soft crystal's error per GPa can be many times that, and those tests say nothing of a magnet's slopes."}, "notes": ["The remaining notes are on the crystal's structure and ground state.", "r²SCAN binds monovalent Cu in oxides too weakly against divalent Cu and the metal, by about 0.1 eV for each Cu atom in our test against measurement. So it makes Cu₂O unstable against CuO and Cu, though the real one is stable.", "r²SCAN can choose the wrong magnetic order, or give one to a crystal that really has none."], "caution": "Some of these results are doubtful; see the notes after them.", "values": {"gap_slope_with_pressure_meV_per_GPa": -23.5, "gap_slope_with_log_volume_eV": 3.36, "least_direct_gap_slope_with_log_volume_eV": 2.92, "log_moment_slope_with_log_volume": 0.07, "hydrostatic_bulk_modulus_GPa": 143}, "structure": {"cell": {"a": 5.668, "b": 5.689, "c": 9.463, "beta": 126.37}, "sites": [["Sr", "2a", 0, 0.2188, 0], ["La", "2a", 0.4913, 0.2915, 0.5004], ["Cu", "2a", 0.7487, 0.244, 0.2511], ["Ru", "2a", 0.2474, 0.2467, 0.7492], ["O", "2a", 0.0151, 0.4603, 0.784], ["O", "2a", 0.09, 0.0302, 0.2904], ["O", "2a", 0.4208, 0.4851, 0.213], ["O", "2a", 0.4812, 0.0464, 0.7088], ["O", "2a", 0.5621, 0.2667, 1.0015], ["O", "2a", 0.9136, 0.2346, 0.4982]], "relaxed_in": "r²SCAN", "starting_structure": "a calculated one from the Materials Project"}, "ground_state": {"method": "r²SCAN", "program": "dft", "energy_above_hull_meV_per_atom": 5, "band_gap_eV": 0.2, "magnetic_order": "antiferromagnetic"}, "notes_on_the_results": {"notes": ["With 1% less and more volume (steps of 0.01 in ln V), and the shape and atoms relaxed, in the same magnetic order, the pressure changes by +1.47 and −1.38 GPa, which is a bulk modulus of 143 GPa. Each 1% of volume changes a by 0.21%, b by 0.57% and c by 0.22%, and the angles too.", "The r²SCAN gap changes by −34 meV when squeezed and by +33 meV when stretched, so dE/d ln V is 3.36 eV and dE/dP is −23.5 meV per GPa.", "The least direct gap changes by −30 meV when squeezed and by +29 meV when stretched, so its dE/d ln V is 2.92 eV and its dE/dP is −20.5 meV per GPa.", "The integral of the spin density's size, which is 0.37 μB per atom, changes by −0.07% when squeezed and by +0.06% when stretched, so d ln m/d ln V is 0.07.", "In this method a strain lowers the structure's energy, so it is mechanically unstable, and these results are for it with its symmetry kept.", "The remaining notes are on the crystal's structure and ground state.", "Without a U, the gap in r²SCAN of a compound with moments on an open d shell can be several times too narrow.", "The ground state leaves out spin–orbit coupling, which is strong on Ru, and can change or remove the moments, and with them the order and any gap."]}, "run_times": {"this_property": ["r²SCAN relaxation in a fixed cell, 7 runs (40 atoms, 75 k-points, spin-polarised): from 58 s (1 step) to 2.5 min (6 steps) on 16 vCPUs (AMD EPYC), summing to 13 min.", "r²SCAN single point with band energies, 3 runs (40 atoms, 75 k-points, bands at 108 k-points, spin-polarised): 2.6 to 3.1 min each on 16 vCPUs (AMD EPYC), summing to 8.6 min.", "Together these used 5.8 vCPU-hours."]}}